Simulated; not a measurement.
{"formula": "SrSnIrO6", "space_group": "P-31c", "property": "effective masses", "method": {"name": "r²SCAN without spin–orbit coupling or phonons, as the bare bands' conductivity masses, averaged over each edge's carriers at 300 K", "program": "The DFT code and BoltzTraP2 26.3.1", "known_error": "We have no test on magnets, whose masses depend strongly on the functional."}, "notes": ["A carrier's mass is the harmonic mean over directions.", "The distance to the next band is the least at one k-point, among the states within 0.1 eV of the edge.", "The masses are averaged over magnetic domains.", "Spin–orbit coupling on its heavy atoms can change the masses markedly.", "The moments are held in their order, which a real crystal may have lost at 300 K. Another order, even of nearly the same energy, can halve or double a heavy mass.", "The remaining notes are on the crystal's structure and ground state.", "The magnetic orders were compared without spin–orbit coupling, which is strong on Ir, and can change which is lowest.", "r²SCAN can choose the wrong magnetic order, or give one to a crystal that really has none."], "caution": "Some of these results are doubtful; see the notes after them.", "structure": {"cell": {"a": 5.324, "c": 10.636}, "sites": [["Sr", "2b", 0, 0, 0], ["Sn", "2c", "1/3", "2/3", 0.25], ["Ir", "2d", "2/3", "1/3", 0.25], ["O", "12i", 0.0195, 0.3833, 0.6477]], "relaxed_in": "r²SCAN", "starting_structure": "a calculated one from the Alexandria database"}, "values": {"electron_mass_mₑ": 2.1, "electron_masses_by_direction_mₑ": {"in the ab plane": 1.6, "along c": 8.1}, "electron_density_of_states_mass_mₑ": 2.7, "effective_density_of_conduction_states_at_300_K_per_cm3": 1.1e+20, "distance_to_the_next_conduction_band_of_its_spin_eV": 0.0, "hole_mass_mₑ": 2.9, "hole_masses_by_direction_mₑ": {"in the ab plane": 2.6, "along c": 4.1}, "hole_density_of_states_mass_mₑ": 4.5, "effective_density_of_valence_states_at_300_K_per_cm3": 2.4e+20, "distance_to_the_next_valence_band_of_its_spin_eV": 0.0}, "ground_state": {"method": "r²SCAN", "program": "dft", "energy_above_hull_meV_per_atom": 29, "magnetic_order": "antiferromagnetic", "kind_of_order_is_decided_in_this_method": false}, "notes_on_the_results": {"notes": ["The gap of these bands, 0.66 eV, is well under HSE06's, 1.86, so their edges may be other states than the real ones, or have other shapes.", "The magnetic cell is twice as large as the crystal's primitive cell. That folds the bands, so the next band can be the same one, brought from another wavevector.", "The remaining notes are on the crystal's structure and ground state.", "The magnetic order is undecided, since the states that were compared may fill their orbitals differently.", "Without a U, the gap in r²SCAN of a compound with moments on an open d shell can be several times too narrow."]}, "run_times": {"this_property": ["r²SCAN single point with band energies, 5 runs (36 atoms, 72 k-points, spin-polarised): from 52 s (bands at 36 k-points) to 2.8 min (bands at 320 k-points) on 16 vCPUs (AMD EPYC), summing to 10 min.", "BoltzTraP2, band interpolation and Boltzmann transport (36 atoms, 22 bands, 487 irreducible k-points): 7 s on 4 vCPUs (AMD EPYC).", "Together these used 2.7 vCPU-hours."]}}